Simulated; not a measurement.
{"formula": "Na2LiPS4", "space_group": "I-42m", "property": "effective masses", "method": {"name": "r²SCAN without spin–orbit coupling or phonons, as the bare bands' conductivity masses, averaged over each edge's carriers at 300 K", "program": "The DFT code and BoltzTraP2 26.3.1", "known_error": "In our tests against HSE06 with spin–orbit coupling, r²SCAN's mean masses were 8% off for the electrons of 12 semiconductors and 13% off for the holes of nine, which were mostly too light."}, "notes": ["A carrier's mass is the harmonic mean over directions.", "The distance to the next band is the least at one k-point, among the states within 0.1 eV of the edge.", "Coordinates of k are in the reciprocal axes of the conventional cell.", "The remaining notes are on the crystal's structure and ground state.", "The gap in r²SCAN is typically 20 to 30% too narrow, by our tests."], "values": {"electron_mass_mₑ": 0.66, "electron_masses_by_direction_mₑ": {"in the ab plane": 0.61, "along c": 0.83}, "electron_density_of_states_mass_mₑ": 0.66, "effective_density_of_conduction_states_at_300_K_per_cm3": 1.3e+19, "conduction_bottom_at": "zone-boundary point k = (1, 0, 0)", "distance_to_the_next_conduction_band_eV": 1.65, "hole_mass_mₑ": 1.4, "hole_masses_by_direction_mₑ": {"in the ab plane": 1.1, "along c": 2.3}, "hole_density_of_states_mass_mₑ": 2.4, "effective_density_of_valence_states_at_300_K_per_cm3": 9.5e+19, "valence_top_at": "zone-boundary point k = (1, 0, 0)", "distance_to_the_next_valence_band_eV": 0.0}, "structure": {"cell": {"a": 7.082, "c": 6.32}, "sites": [["Na", "4c", 0, 0.5, 0], ["Li", "2a", 0, 0, 0], ["P", "2b", 0, 0, 0.5], ["S", "8i", 0.1646, 0.1646, 0.3053]], "relaxed_in": "r²SCAN", "starting_structure": "a calculated one, made by putting other elements into a structure from the Materials Project or the Crystallography Open Database and relaxing it with the learned potential PET-OMat"}, "ground_state": {"method": "r²SCAN", "program": "dft", "energy_above_hull_meV_per_atom": 20, "magnetic_order": "none"}, "notes_on_the_results": {"notes": ["Two bands meet at the valence top, to within 5 meV.", "The remaining notes are on the crystal's structure and ground state.", "The crystal's relaxation began in space group P-42_1c with 16 atoms in the primitive cell, and ended within 0.03 Å of the higher symmetry of space group I-42m."]}, "run_times": {"this_property": ["r²SCAN single point with band energies, 4 runs (8 atoms, 4×4×4 k-mesh): from 9 s (bands at 40 k-points) to 14 s (bands at 141 k-points) on 4 vCPUs (Intel Xeon), summing to 46 s.", "r²SCAN single point with band energies, 2 runs (8 atoms, 4×4×4 k-mesh, bands at 320 k-points): 10 to 12 s each on 16 vCPUs (Intel Xeon).", "BoltzTraP2, band interpolation and Boltzmann transport (8 atoms, 4 bands, 324 irreducible k-points): 11 s on 4 vCPUs (Intel Xeon).", "Together these used 9.7 vCPU-minutes."]}}